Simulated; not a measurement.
{"formula": "Ag2TeS", "space_group": "P1", "property": "orbital make-up of the electronic states", "method": {"name": "r²SCAN+rVV10, with Löwdin's projections of the states", "program": "our DFT code", "known_error": "In our tests on 61 crystals, our DFT code and VASP agreed within 0.05 eV on a centre and 1 point on a share nine times in ten, but another choice of orbitals often changes a share by 10 to 60% of itself, and typically moves a centre by 0.1 eV, or by 0.3 for an early metal's d and 0.7 for a metal's p."}, "notes": ["Our DFT code projects the states on free atoms' orbitals, made orthogonal by Löwdin's method, and our own script averages over energy, so counts and shares are approximate.", "A shell's centre is the mean energy of the middle 80% of its filled states, over all its element's atoms, and its marks are the means around their 10% and 90% points. Its count includes its share of the bonds, so a formally empty shell has one too.", "Energies are from the valence-band top, and states are counted down to −12 eV, or −17 for Te 5s, Te 5p and S 3p. A shell may have gaps between its marks, so its centre is a mean and needn't be a level. Weight in a distant band can pull a mark far out, and the centre too.", "The shares of the highest filled and the lowest empty state are means over any states that are degenerate with them. Those within 0.3 eV can differ, since a flatter band nearby can outweigh that state.", "The rest of the states lies in shells that aren't named, such as most elements' outer s, or in no orbital, as between the atoms. Most metals' empty p shells aren't projected on, so their neighbours' counts and shares take in part of that weight.", "These states are calculated without spin–orbit coupling, which would split Te 5p.", "The remaining notes are on the crystal's structure and ground state.", "r²SCAN+rVV10 puts Cu's and Ag's filled d levels too high, so such a compound's gap is typically 0.6 to 1.1 eV too narrow, and can close."], "caution": "The crystal's structure or ground state is in some doubt; see the notes after the results.", "values": {"filled_shells": {"Ag 4d": {"electrons_per_atom": 9.8, "centre_eV": -4.19, "lower_mark_eV": -5.4, "upper_mark_eV": -2.8}, "Te 5s": {"electrons_per_atom": 1.9, "centre_eV": -11.47, "lower_mark_eV": -14.2, "upper_mark_eV": -6.7}, "Te 5p": {"electrons_per_atom": 4.2, "centre_eV": -3.26, "lower_mark_eV": -6.3, "upper_mark_eV": -0.7}, "S 3p": {"electrons_per_atom": 4.7, "centre_eV": -3.62, "lower_mark_eV": -6.2, "upper_mark_eV": -0.9}}, "shares_within_0.3_eV_of_the_valence_band_top_percent": {"Te 5p": 43, "S 3p": 32, "Ag 4d": 17, "Te 5s": 1, "the rest": 8}, "shares_within_0.3_eV_of_the_conduction_band_bottom_percent": {"Te 5p": 38, "S 3p": 19, "Ag 4d": 5, "Te 5s": 4, "the rest": 33}, "shares_of_the_highest_filled_state_percent": {"Te 5p": 40, "S 3p": 37, "Ag 4d": 16, "the rest": 7}, "shares_of_the_lowest_empty_state_percent": {"Te 5p": 35, "S 3p": 17, "Ag 4d": 6, "Te 5s": 6, "the rest": 37}}, "structure": {"cell": {"a": 6.109, "b": 5.988, "c": 6.145, "alpha": 77.91, "beta": 67.31, "gamma": 65.83}, "sites": [["Ag", "1a", 0, 0, 0], ["Ag", "1a", 0.0445, 0.5522, 0.5209], ["Ag", "1a", 0.1096, 0.4656, 0.0438], ["Ag", "1a", 0.5042, 0.296, 0.613], ["Te", "1a", 0.3062, 0.0902, 0.3846], ["Te", "1a", 0.4966, 0.6492, 0.8539], ["S", "1a", 0.7031, 0.4102, 0.1487], ["S", "1a", 0.9333, 0.9685, 0.6084]], "relaxed_in": "r²SCAN+rVV10", "starting_structure": "a calculated one from the Alexandria database"}, "ground_state": {"method": "r²SCAN+rVV10", "program": "our DFT code", "energy_above_hull_meV_per_atom": 68, "magnetic_order": "none"}, "notes_on_the_results": {"notes": ["The remaining notes are on the crystal's structure and ground state.", "The crystal's relaxation moved far from the starting structure."]}, "run_times": {"this_property": ["Our DFT code, r²SCAN+rVV10 single point with density of states (8 atoms, 180 k-points, 1,100-point k-mesh for the density of states): 2.0 min on 16 vCPUs (Intel Xeon)."]}}